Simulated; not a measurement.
{"formula": "Zr4Fe3Rh", "space_group": "Pmmm", "property": "plasma frequency and Fermi velocity", "method": {"name": "r²SCAN", "program": "The DFT code and BoltzTraP2 26.3.1", "known_error": "In our tests on 28 metals, its plasma frequencies missed the measured ones by 13% in the median and were mostly too high, most of all in the magnets Fe and FeSn, at 1.7 and 2.6 times the measured."}, "notes": ["BoltzTraP2 interpolated the bands from 632 irreducible k-points. The sums over the Fermi surface are at 300 K, without spin–orbit coupling. The plasma frequency is Drude's, unscreened. All electrons are taken to have one mean free path λ, which isn't calculated. Correlations that make electrons heavier are left out.", "These are the figures of the magnetic order that is given, and can change much with that order.", "The remaining notes are on the crystal's structure and ground state.", "r²SCAN puts the magnetic metals Cr, Fe and Co too low in energy beside many of their compounds, so one that has been made can seem unstable, most of all where that element is among its competing phases.", "r²SCAN can give a metal moments that are too large, or that the real one lacks, and can choose the wrong order."], "caution": "The crystal's structure or ground state is in some doubt; see the notes after the results.", "structure": {"cell": {"a": 3.219, "b": 4.592, "c": 9.113}, "sites": [["Zr", "1a", 0, 0, 0], ["Zr", "1c", 0, 0, 0.5], ["Zr", "2r", 0, 0.5, 0.2423], ["Fe", "1f", 0.5, 0.5, 0], ["Fe", "2s", 0.5, 0, 0.2524], ["Rh", "1h", 0.5, 0.5, 0.5]], "relaxed_in": "r²SCAN", "starting_structure": "a calculated one from the Alexandria database"}, "values": {"plasma_frequency_eV": 4.71, "rms_fermi_velocity_1e5_m_per_s": 4.29, "resistivity_times_mean_free_path_1e-16_ohm_m2": 11.1, "lowest_plasma_frequency_eV": 4.32, "highest_plasma_frequency_eV": 4.96, "resistivity_times_mean_free_path_along_best_axis_1e-16_ohm_m2": 9.53, "resistivity_times_mean_free_path_along_worst_axis_1e-16_ohm_m2": 13.5, "spin_polarisation_of_current_percent": 44}, "ground_state": {"method": "r²SCAN", "program": "dft", "energy_above_hull_meV_per_atom": 89, "magnetic_order": "ferrimagnetic", "kind_of_order_is_decided_in_this_method": false}, "notes_on_the_results": {"notes": ["The plasma frequency is 4.96 eV along a, 4.81 along b and 4.32 along c, with a root mean square of 4.71.", "The resistivity times λ is 9.53 × 10⁻¹⁶ Ω m² along a, 10.9 along b and 13.5 along c, with a harmonic mean of 11.1.", "The mean plasma frequency is 4.00 eV for the majority spin and 2.48 eV for the minority spin, which add in squares. In these sums the two spins have 0.31 and 0.47 states per eV and atom, with root-mean-square velocities of 5.79 and 2.91 × 10⁵ m/s. With one relaxation time, the current's spin polarisation is 44%, in favour of the majority spin.", "The remaining notes are on the crystal's structure and ground state.", "The magnetic order is undecided, since the lowest states are too close to rank with confidence."]}, "run_times": {"this_property": ["r²SCAN single point with band energies, 5 runs (8 atoms, 640 k-points, spin-polarised): from 21 s (bands at 112 k-points) to 32 s (bands at 632 k-points) on 16 vCPUs (AMD EPYC), summing to 2.2 min.", "BoltzTraP2, band interpolation and Boltzmann transport, 3 runs (8 atoms): from 10 s (18 bands, 112 irreducible k-points) to 16 s (17 bands, 632 irreducible k-points) on 4 vCPUs (AMD EPYC), summing to 40 s.", "Together these used 38 vCPU-minutes."]}}